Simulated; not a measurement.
{"formula": "Fe2ScF9", "space_group": "P-3m1", "property": "surface energy and band edges", "of": {"face": "(1 0 -1 0)", "termination": "half a plane of F, with FeF at 0.78 Å, 2 F at 1.58 Å and ScF at 2.40 Å beneath it as cut"}, "method": {"name": "r²SCAN+U (U = 2.5 eV on Fe) on a slab, with HSE06 for the band edges that are marked so", "program": "dft", "known_error": "Magnets with a gap are untested, and on ten faces of other crystals ionisation energies were on average 0.8 eV too low in r²SCAN and 0.4 eV off in HSE06, and up to 1.7 and 1.1 too low. No slab in those tests had a U."}, "notes": ["The slab was started in the crystal's magnetic order, and no other was tried at the face.", "The band edges are the crystal's own, and leave out the face's states in the gap.", "The moments are sizes, for each element's outermost atoms, however deep those lie. Each is within a sphere whose radius is about 0.4 of its atom's shortest bond, so a change in that bond at the face changes the value by that alone.", "The cut leaves half of one plane on each side, and a face that ends in a whole plane can have very different values.", "The cut breaks 10.6 Fe–F (1.93 Å) bonds per nm², for the two new faces together.", "With a U, the d or f electrons at a face may have several states, and no other was sought.", "The slab is bare and stoichiometric. A learned potential (PET-OMat) chose its cut and starting positions, from which r²SCAN+U relaxed it, with its middle held. A reconstruction may have been missed.", "The remaining notes are on the crystal's structure and ground state.", "In our tests on five chlorides and bromides, the gap in r²SCAN with a U was up to 1.5 eV too narrow. We have tested no fluoride, whose gap may be several eV too narrow.", "r²SCAN+U can choose the wrong magnetic order, or give one to a crystal that really has none."], "caution": "Some of these results are doubtful; see the notes after them.", "values": {"surface_energy_J_per_m2": 0.77, "ionisation_energy_eV": 10.77, "electron_affinity_eV": 6.39, "ionisation_energy_hse06_eV": 11.79, "electron_affinity_hse06_eV": 6.09, "gap_at_face_eV": 3.84, "filled_surface_states_above_valence_top_eV": 0.53, "tensile_surface_stress_averaged_over_directions_N_per_m": 0.1, "outer_atoms_move_out_from_slab_middle_A": {"F": 0.57}, "moment_within_spheres_of_topmost_atoms_μB": {"Fe": 3.78}, "their_moment_within_spheres_in_the_crystal_μB": {"Fe": 4.1}}, "structure": {"cell": {"a": 5.535, "c": 6.786}, "sites": [["Fe", "2d", "1/3", "2/3", 0.3394], ["Sc", "1a", 0, 0, 0], ["F", "3f", 0.5, 0, 0.5], ["F", "6i", 0.1702, 0.8298, 0.1729]], "relaxed_in": "r²SCAN+U (U = 2.5 eV on Fe)", "starting_structure": "a calculated one, made by putting other elements into a structure from the Materials Project or the Crystallography Open Database and relaxing it with the learned potential PET-OMat", "slab": {"atoms": 60, "thickness_A": 24.0, "surface_cell": {"a": 5.53, "b": 6.79, "gamma": 90.0}}}, "ground_state": {"method": "r²SCAN+U", "program": "dft", "energy_above_hull_meV_per_atom": 12, "magnetic_order": "antiferromagnetic"}, "notes_on_the_results": {"notes": ["Relaxing moves F atoms by up to 1.5 Å, so the values are of a face that has rearranged, and may no longer end as it was cut."]}, "run_times": {"this_property": ["The learned potential PET-OMat, first guess at the structure, which DFT may not use (12 atoms): 8 s on 4 vCPUs (AMD EPYC).", "The learned potential PET-OMat, screening and relaxations of candidate slabs, 3 runs (at most 96 atoms): from 2.0 min (1 face) to 11 min (13 faces) on 16 vCPUs (AMD EPYC), summing to 16 min.", "r²SCAN+U relaxation in a fixed cell, 8 runs (spin-polarised, cell with vacuum): from 45 s (36 atoms, 9 k-points, 6 steps) to 5.0 min (120 atoms, 4 k-points, 9 steps) on 16 vCPUs (AMD EPYC), summing to 17 min.", "r²SCAN+U single point, 14 runs (spin-polarised): from 16 s (24 atoms, 48 k-points) to 2.7 min (120 atoms, 6 k-points, cell with vacuum) on 16 vCPUs (AMD EPYC), summing to 13 min.", "r²SCAN+U single point (12 atoms, 72 k-points, spin-polarised): 21 s on 4 vCPUs (AMD EPYC).", "r²SCAN+U single point with band energies, 4 runs (spin-polarised, cell with vacuum): from 2.6 min (60 atoms, 12 k-points, bands at 29 k-points) to 6.5 min (120 atoms, 6 k-points, bands at 17 k-points) on 16 vCPUs (AMD EPYC), summing to 18 min.", "r²SCAN+U single point with band energies (12 atoms, 36 k-points, bands at 1 k-point, spin-polarised): 9 s on 4 vCPUs (AMD EPYC).", "HSE06 single point with band energies (12 atoms, 36 k-points, bands at 1 k-point, spin-polarised): 22 s on 16 vCPUs (AMD EPYC).", "HSE06 single point, 4 runs (spin-polarised, cell with vacuum): from 86 s (36 atoms, 6 k-points) to 4.6 min (72 atoms, 4 k-points) on 16 vCPUs (AMD EPYC), summing to 14 min.", "Together these used 21 vCPU-hours.", "These runs were for 4 cuts of its faces together."]}}